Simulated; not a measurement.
{"formula": "Cs2PtCl4F2", "space_group": "I4/mmm", "property": "electric field gradients and quadrupole couplings", "method": {"name": "r²SCAN+rVV10", "program": "dft", "known_error": "In our tests on 74 crystals, 83 quadrupole couplings of various elements lay typically 10% from the measured ones, and within 25% four times in five, though small ones can be far off."}, "notes": ["The gradients are for atoms at rest. Vzz is the tensor's principal value of largest size. A coupling is the size of eQVzz/h, for the isotope's tabulated quadrupole moment Q (Stone, IAEA, INDC(NDS)-0833, 2021).", "Spin–orbit coupling is left out, which can move the gradients at and beside Pt. In our tests it moved some heavy elements' by next to nothing, and Bi's in Bi₂Se₃ by over half.", "The remaining notes are on the crystal's structure and ground state.", "In our tests on compounds of Rh, Ir, Pd, Pt or Au with oxygen or a halogen, the gap in r²SCAN+rVV10 was typically 30 to 50% narrower than HSE06's, which may itself be too wide.", "With spin–orbit coupling a gap in r²SCAN+rVV10 is usually too narrow, so it needn't be nearer the real one than the gap without."], "values": {"sites": {"Cs": {"Vzz_1e21_V_per_m2": -4.54, "asymmetry": 0.0, "isotope": "133Cs", "quadrupole_coupling_size_MHz": 0.377, "highest_NQR_line_MHz": 0.081}, "Pt": {"Vzz_1e21_V_per_m2": null}, "Cl": {"Vzz_1e21_V_per_m2": 26.2, "asymmetry": 0.09, "Vzz_axis": "at right angles to c (towards a neighbouring Pt)", "isotope": "35Cl", "quadrupole_coupling_size_MHz": 51.8, "highest_NQR_line_MHz": 25.9}, "F": {"Vzz_1e21_V_per_m2": 22.1, "asymmetry": 0.0}}}, "structure": {"cell": {"a": 6.783, "c": 10.389}, "sites": [["Cs", "4d", 0, 0.5, 0.25], ["Pt", "2a", 0, 0, 0], ["Cl", "8h", 0.2419, 0.2419, 0], ["F", "4e", 0, 0, 0.1893]], "relaxed_in": "r²SCAN+rVV10", "starting_structure": "a calculated one, made by putting other elements into a structure from the Materials Project or the Crystallography Open Database and relaxing it with the learned potential PET-OMat"}, "ground_state": {"method": "r²SCAN+rVV10", "program": "dft", "energy_above_hull_meV_per_atom": 36, "magnetic_order": "none"}, "notes_on_the_results": {"notes": ["In 10²¹ V/m², Vzz comes out as +4.34 (asymmetry 0.00) at Pt. That isn't given as a value, since it's what is left of large parts that cancel, on which our codes have disagreed.", "Among the atoms of Cl, Vzz lies along 2 different directions.", "By Löwdin's projections, Cl's p orbital along the axis of Vzz holds 1.51 electrons, and the two across it 1.90 each on average. These counts move charge from anions to cations, so they compare only between sites with like neighbours, and to about 0.03 electron. In our tests such counts followed large changes of a gradient, but not always those of about 10%."]}, "run_times": {"this_property": ["r²SCAN+rVV10 single point with electric field gradients (9 atoms, 200 k-points): 28 s on 4 vCPUs (Intel Xeon).", "r²SCAN+rVV10 single point (9 atoms, 200 k-points): 20 s on 4 vCPUs (Intel Xeon).", "Together these used 3.2 vCPU-minutes."]}}